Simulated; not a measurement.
{"formula": "K2VSeS2", "space_group": "P-1", "property": "refractive index and optical absorption", "method": {"name": "r²SCAN+rVV10 by independent particles, moved to HSE06's gap, without excitons, local fields, phonons or spin–orbit coupling", "program": "dft", "known_error": "In our tests on 54 crystals with direct gaps over 1.2 eV, it missed the refractive index measured below the gap by 3% on average, while Abbe numbers were about a quarter too high, and absorption near the edge was often only half the measured."}, "notes": ["The onsets share the error of HSE06's gap. We have no test on such crystals, and in our tests on other compounds of early transition metals HSE06 was usually wider than the measured gap, mostly an edge of absorption, by 0.4 to 1.0 eV.", "Coordinates of k are in the reciprocal axes of the conventional cell."], "caution": "Some of these results are doubtful; see the notes after them.", "values": {"refractive_index_at_long_wavelengths": 2.18, "electronic_permittivity": 4.75, "refractive_index_at_589_nm": 2.46, "refractive_index_at_589_nm_by_polarisation": {"at 6° from a": 2.15, "nearly perpendicular to the ac plane": 2.39, "nearly perpendicular to the ab plane": 2.8}, "birefringence_at_long_wavelengths": 0.333, "birefringence_at_589_nm": 0.658, "abbe_number": null, "onset_of_direct_absorption_at_1_per_μm_eV": 2.13, "onset_above_band_gap_eV": 0.19, "onset_of_direct_absorption_at_10_per_μm_eV": 2.96, "direct_absorption_at_589_nm_per_μm": 0, "efficiency_of_an_ideal_solar_cell_0.5_μm_thick_by_direct_absorption_percent": 15.2}, "structure": {"cell": {"a": 6.761, "b": 7.198, "c": 8.293, "alpha": 74.04, "beta": 67.88, "gamma": 64.71}, "sites": [["K", "2i", 0.0823, 0.1987, 0.1417], ["K", "2i", 0.311, 0.5818, 0.3238], ["V", "2i", 0.3815, 0.0524, 0.6664], ["Se", "2i", 0.39, 0.8109, 0.9099], ["S", "2i", 0.1789, 0.365, 0.7239], ["S", "2i", 0.2632, 0.9674, 0.4897]], "relaxed_in": "r²SCAN+rVV10", "starting_structure": "a guess, made by putting other elements into another crystal's structure, and relaxing or resizing it with learned potentials"}, "ground_state": {"method": "r²SCAN+rVV10", "program": "dft", "energy_above_hull_meV_per_atom": 5, "magnetic_order": "none"}, "notes_on_the_results": {"notes": ["Every transition is moved up by 1.16 eV, which makes the least direct gap 2.13 eV, as in HSE06. The band gap in HSE06 is 1.94 eV, and without phonons nothing is absorbed between the two.", "The transition across r²SCAN+rVV10's least direct gap, at a point near k = (0.47, 0.18, 0.42), is weak: its Kane energy 2|p|²/m is 0.04 eV, as a mean over polarisations. The first transition at that point whose mean Kane energy is 1 eV or more lies 2.81 eV higher.", "Some polarisation reaches 1 per μm at 2.13 eV, and at 2.59 eV all of them do, a spread of 0.45 eV. The first polarisation lies nearly perpendicular to the ab plane and the last at 18° from c, 41° apart. In between, the strongest absorption falls back to 1.1 per μm, at 2.42 eV.", "Up to 9 eV, the mean ε₂, smoothed by 0.1 eV, has peaks of 1.4 at 2.9 eV, 3.5 at 3.5 eV, 7.1 at 4.0 eV and 3.9 at 6.0 eV.", "The mean index rises by 0.2254 from 656 to 486 nm, for an Abbe number of 6.5, which doesn't count, since the crystal absorbs at or near those wavelengths.", "Sunlight (AM1.5G) offers 15.9 mA/cm² above the band gap of 1.94 eV, of which a film 500 nm thick on a mirror, with no reflection at its front, absorbs 10.1 by direct transitions. With only the radiative loss of a perfect absorber with that gap, a film's efficiency would be 15.2%. That is as uncertain as the absorption near the edge.", "The shift exceeds the gap that it corrects, so the strength of the absorption near the edge is uncertain.", "The remaining notes are on the crystal's structure and ground state.", "At its size, the gap in r²SCAN+rVV10 is typically 20 to 40% too narrow, by our tests, and can be under half the real one."]}, "run_times": {"this_property": ["HSE06 single point with band energies (12 atoms, 48 k-points, bands at 6 k-points): 19 s on 32 vCPUs (AMD EPYC).", "r²SCAN+rVV10 single point with independent-particle optics (12 atoms, 120 k-points, 129 bands, k·p interpolation between the k-points): 29 s on 16 vCPUs (AMD EPYC).", "r²SCAN+rVV10 single point with independent-particle optics (12 atoms, 120 k-points, 1 k-point for the optics, 29 empty bands): 26 s on 16 vCPUs (AMD EPYC).", "Together these used 25 vCPU-minutes."]}}